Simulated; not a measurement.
{"formula": "Sr2NiZn6Ga", "space_group": "R-3m", "property": "plasma frequency and Fermi velocity", "method": {"name": "r²SCAN", "program": "The DFT code and BoltzTraP2 26.3.1", "known_error": "In our tests on 28 metals, its plasma frequencies missed the measured ones by 13% in the median and were mostly too high, most of all in the magnets Fe and FeSn, at 1.7 and 2.6 times the measured."}, "notes": ["BoltzTraP2 interpolated the bands from 781 irreducible k-points. The sums over the Fermi surface are at 300 K, without spin–orbit coupling. The plasma frequency is Drude's, unscreened. All electrons are taken to have one mean free path λ, which isn't calculated. Correlations that make electrons heavier are left out."], "structure": {"cell": {"a": 6.433, "c": 16.876}, "sites": [["Sr", "6c", 0, 0, 0.2032], ["Ni", "3a", 0, 0, 0], ["Zn", "18h", 0.1364, 0.8636, 0.6215], ["Ga", "3b", 0, 0, 0.5]], "relaxed_in": "r²SCAN", "starting_structure": "a calculated one from the Alexandria database"}, "values": {"plasma_frequency_eV": 3.04, "rms_fermi_velocity_1e5_m_per_s": 3.99, "resistivity_times_mean_free_path_1e-16_ohm_m2": 22.5, "lowest_plasma_frequency_eV": 2.85, "highest_plasma_frequency_eV": 3.13, "resistivity_times_mean_free_path_along_best_axis_1e-16_ohm_m2": 21.4, "resistivity_times_mean_free_path_along_worst_axis_1e-16_ohm_m2": 25.2}, "ground_state": {"method": "r²SCAN", "program": "dft", "energy_above_hull_meV_per_atom": 67, "magnetic_order": "none"}, "notes_on_the_results": {"notes": ["The plasma frequency is 3.13 eV in the ab plane and 2.85 along c, with a root mean square of 3.04. On their own k-mesh, these sums have 0.45 states per eV and atom at the Fermi level.", "The resistivity times λ is 21.4 × 10⁻¹⁶ Ω m² in the ab plane and 25.2 along c, with a harmonic mean of 22.5."]}, "run_times": {"this_property": ["r²SCAN single point with band energies (10 atoms, 6×6×6 k-mesh, bands at 44 k-points): 18 s on 4 vCPUs (AMD EPYC).", "r²SCAN single point with band energies, 6 runs (10 atoms, 6×6×6 k-mesh): from 10 s (bands at 116 k-points) to 23 s (bands at 781 k-points) on 16 vCPUs (AMD EPYC), summing to 1.7 min.", "BoltzTraP2, band interpolation and Boltzmann transport, 4 runs (10 atoms): from 4 s (3 bands, 44 irreducible k-points) to 7 s (5 bands, 781 irreducible k-points) on 4 vCPUs (AMD EPYC), summing to 20 s.", "Together these used 30 vCPU-minutes."]}}